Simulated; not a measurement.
{"formula": "CaFeV(P2O7)2", "space_group": "P1", "property": "band gap and magnetic moments under pressure", "method": {"name": "r²SCAN+U (U = 2.5 eV on Fe and 1 eV on V), from cells of slightly less and more volume with the shape and atoms relaxed, at 0 K", "program": "dft", "known_error": "In our tests of r²SCAN on nine mostly stiff crystals without moments, the gap's dE/d ln V was on average 1.0 eV from the measured one and its dE/dP 7 meV per GPa, though a soft crystal's error per GPa can be many times that, and those tests say nothing of a magnet's slopes."}, "notes": ["The remaining notes are on the crystal's structure and ground state.", "In our tests on oxides, the gap in r²SCAN with a U missed measured ones by 0.5 eV on average, and was about as often too wide as too narrow.", "r²SCAN+U can choose the wrong magnetic order, or give one to a crystal that really has none."], "caution": "Some of these results are doubtful; see the notes after them.", "values": {"gap_slope_with_pressure_meV_per_GPa": -11.4, "gap_slope_with_log_volume_eV": 0.7, "least_direct_gap_slope_with_log_volume_eV": 0.63, "log_moment_slope_with_log_volume": 0.03, "hydrostatic_bulk_modulus_GPa": 61.6}, "structure": {"cell": {"a": 4.842, "b": 7.149, "c": 7.947, "alpha": 89.17, "beta": 88.82, "gamma": 73.11}, "sites": [["Ca", "1a", -0.0103, -0.0062, 0.0139], ["Fe", "1a", 0.012, 0.0052, 0.5646], ["V", "1a", 0.5688, 0.4749, 0.0732], ["P", "1a", 0.025, 0.6168, 0.8318], ["P", "1a", 0.1817, 0.2548, 0.2743], ["P", "1a", 0.4067, 0.2294, 0.7636], ["P", "1a", 0.5721, 0.8573, 0.3305], ["O", "1a", 0.0679, 0.2372, 0.4486], ["O", "1a", 0.1903, 0.6453, 0.9895], ["O", "1a", 0.1914, 0.1093, 0.7774], ["O", "1a", 0.235, 0.4529, 0.7198], ["O", "1a", 0.3642, 0.0345, 0.2143], ["O", "1a", 0.3749, 0.3855, 0.2626], ["O", "1a", 0.4009, 0.8448, 0.4887], ["O", "1a", 0.5454, 0.231, 0.9355], ["O", "1a", 0.6236, 0.1678, 0.6238], ["O", "1a", 0.6334, 0.6902, 0.2104], ["O", "1a", 0.7598, 0.5554, 0.8751], ["O", "1a", 0.8453, 0.9192, 0.3553], ["O", "1a", 0.9497, 0.293, 0.1392], ["O", "1a", 0.9527, 0.8107, 0.738]], "relaxed_in": "r²SCAN+U (U = 2.5 eV on Fe and 1 eV on V)", "starting_structure": "a calculated one from the Alexandria database"}, "ground_state": {"method": "r²SCAN+U", "program": "dft", "energy_above_hull_meV_per_atom": 18, "band_gap_eV": 1.36, "magnetic_order": "ferrimagnetic", "kind_of_order_is_decided_in_this_method": false}, "notes_on_the_results": {"notes": ["With 2% less and more volume (steps of 0.02 in ln V), and the shape and atoms relaxed, in the same magnetic order, the pressure changes by +1.32 and −1.15 GPa, which is a bulk modulus of 61.6 GPa. Each 1% of volume changes a by 0.28%, b by 0.08% and c by 0.56%, and the angles too.", "The r²SCAN+U gap changes by −14 meV when squeezed and by +14 meV when stretched, so dE/d ln V is 0.70 eV and dE/dP is −11.4 meV per GPa.", "The least direct gap changes by −12 meV when squeezed and by +13 meV when stretched, so its dE/d ln V is 0.63 eV and its dE/dP is −10.3 meV per GPa.", "The integral of the spin density's size, which is 0.34 μB per atom, changes by −0.06% when squeezed and by +0.06% when stretched, so d ln m/d ln V is 0.03. The net moment doesn't change.", "A slope of under 1 eV in the volume is within the method's error, so even its sign is unsure.", "The remaining notes are on the crystal's structure and ground state.", "The magnetic order is undecided, since the lowest states are too close to rank with confidence."]}, "run_times": {"this_property": ["r²SCAN+U relaxation in a fixed cell, 11 runs (21 atoms, 160 k-points, spin-polarised): from 1.9 min (4 steps) to 4.2 min (7 steps) on 16 vCPUs (AMD EPYC), summing to 33 min.", "r²SCAN+U single point with band energies, 3 runs (21 atoms, 160 k-points, spin-polarised): from 66 s to 85 s (both of those: bands at 65 k-points) on 16 vCPUs (AMD EPYC), summing to 3.8 min.", "Together these used 9.9 vCPU-hours."]}}